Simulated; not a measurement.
{"formula": "SrHfCu4Al2", "space_group": "P-6m2", "property": "plasma frequency and Fermi velocity", "method": {"name": "r²SCAN", "program": "The DFT code and BoltzTraP2 26.3.1", "known_error": "In our tests on 28 metals, its plasma frequencies missed the measured ones by 13% in the median and were mostly too high, most of all in the magnets Fe and FeSn, at 1.7 and 2.6 times the measured."}, "notes": ["BoltzTraP2 interpolated the bands from 150 irreducible k-points. The sums over the Fermi surface are at 300 K, without spin–orbit coupling. The plasma frequency is Drude's, unscreened. All electrons are taken to have one mean free path λ, which isn't calculated. Correlations that make electrons heavier are left out.", "These are the figures of the magnetic order that is given, and can change much with that order."], "caution": "The crystal's structure or ground state is in some doubt; see the notes after the results.", "values": {"plasma_frequency_eV": 3.8, "rms_fermi_velocity_1e5_m_per_s": 4.98, "resistivity_times_mean_free_path_1e-16_ohm_m2": 19.3, "lowest_plasma_frequency_eV": 1.91, "highest_plasma_frequency_eV": 4.45, "resistivity_times_mean_free_path_along_best_axis_1e-16_ohm_m2": 14.4, "resistivity_times_mean_free_path_along_worst_axis_1e-16_ohm_m2": 58.6, "spin_polarisation_of_current_percent": -10}, "structure": {"cell": {"a": 4.258, "c": 9.015}, "sites": [["Sr", "1a", 0, 0, 0], ["Hf", "1d", "1/3", "2/3", 0.5], ["Cu", "2g", 0, 0, 0.352], ["Cu", "2h", "1/3", "2/3", 0.2171], ["Al", "2i", "2/3", "1/3", 0.3066]], "relaxed_in": "r²SCAN", "starting_structure": "a calculated one from the Open Quantum Materials Database"}, "ground_state": {"method": "r²SCAN", "program": "dft", "energy_above_hull_meV_per_atom": 79, "magnetic_order": "ferromagnetic", "kind_of_order_is_decided_in_this_method": false}, "notes_on_the_results": {"notes": ["The plasma frequency is 4.45 eV in the ab plane and 1.91 along c, with a root mean square of 3.80.", "The resistivity times λ is 14.4 × 10⁻¹⁶ Ω m² in the ab plane and 58.6 along c, with a harmonic mean of 19.3.", "The mean plasma frequency is 2.54 eV for the majority spin and 2.82 eV for the minority spin, which add in squares. In these sums the two spins have 0.22 and 0.18 states per eV and atom, with root-mean-square velocities of 4.50 and 5.51 × 10⁵ m/s. With one relaxation time, the current's spin polarisation is 10%, in favour of the minority spin.", "The remaining notes are on the crystal's structure and ground state.", "The magnetic order is undecided, since no order with opposed spins was tried. DFT often gives a metal weak moments that the real one lacks, so this one's may not be real."]}, "run_times": {"this_property": ["r²SCAN single point with band energies, 3 runs (8 atoms, 864 k-points, spin-polarised): from 18 s (bands at 48 k-points) to 39 s (bands at 320 k-points) on 16 vCPUs (AMD EPYC), summing to 80 s.", "BoltzTraP2, band interpolation and Boltzmann transport, 2 runs (8 atoms, 12 bands): 6 s (48 irreducible k-points) and 7 s (150 irreducible k-points) on 4 vCPUs (Intel Xeon).", "Together these used 22 vCPU-minutes."]}}